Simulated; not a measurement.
{"formula": "Ba2RhPtGa", "space_group": "P4/nmm", "property": "Bader charges", "method": {"name": "r²SCAN, with Bader's analysis of the density", "program": "our DFT code", "known_error": "In our tests on over 100 crystals, our DFT code's and VASP's mean charges of an element differed by 0.01 e in the median, and by about 0.3 e at most, in perchlorates, where our DFT code's match a calculation with all the electrons."}, "notes": ["A Bader charge is not an oxidation state: in a salt it's usually smaller, and in an alloy it also counts how the atoms share the space.", "Our own script averages the atoms' charges, and gives any maximum of the density on a bond between two like atoms of a non-metal or metalloid to those atoms.", "Electrons between the atoms, as in an electride, count as an atom's unless the density has a maximum there.", "The values leave out spin–orbit coupling."], "values": {"mean_charges_e": {"Ba": 1.23, "Rh": -0.78, "Pt": -1.47, "Ga": -0.2}, "mean_basin_volumes_Å3": {"Ba": 29.8, "Rh": 21.6, "Pt": 40.5, "Ga": 25.6}}, "structure": {"origin_choice": 2, "cell": {"a": 4.478, "c": 14.696}, "sites": [["Ba", "2c", 0.25, 0.25, 0.1727], ["Ba", "2c", 0.25, 0.25, 0.6021], ["Rh", "2a", 0.75, 0.25, 0], ["Pt", "2c", 0.25, 0.25, 0.3844], ["Ga", "2c", 0.25, 0.25, 0.9255]], "relaxed_in": "r²SCAN", "starting_structure": "a calculated one from the Alexandria database"}, "ground_state": {"method": "r²SCAN", "program": "our DFT code", "energy_above_hull_meV_per_atom": 36, "magnetic_order": "none"}, "run_times": {"this_property": ["Our DFT code, r²SCAN single point with Bader charges (10 atoms, 288 k-points): 45 s on 4 vCPUs (AMD EPYC)."]}}